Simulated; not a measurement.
{"formula": "EuYbSn", "space_group": "P6_3/mmc", "property": "orbital make-up of the electronic states", "method": {"name": "r²SCAN, with Löwdin's projections of the states", "program": "our DFT code", "known_error": "In our tests on 61 crystals, our DFT code and VASP agreed within 0.05 eV on a centre and 1 point on a share nine times in ten, but another choice of orbitals often changes a share by 10 to 60% of itself, and typically moves a centre by 0.1 eV, or by 0.3 for an early metal's d and 0.7 for a metal's p."}, "notes": ["Our DFT code projects the states on free atoms' orbitals, made orthogonal by Löwdin's method, and our own script averages over energy, so counts and shares are approximate.", "A shell's centre is the mean energy of the middle 80% of its filled states, over all its element's atoms, and its marks are the means around their 10% and 90% points. Its count includes its share of the bonds, so a formally empty shell has one too.", "Energies are from the Fermi level, and states are counted down to −12 eV, or −17 for Eu 5d, Yb 5d, Sn 5s and Sn 5p. A shell may have gaps between its marks, so its centre is a mean and needn't be a level. Weight in a distant band can pull a mark far out, and the centre too.", "Densities of states are of both spins, and are converged to about 5%, except beside narrow peaks and in dips. Those at the Fermi level are averaged over about 0.1 eV, so beside a steep edge they take in its tail.", "The rest of the states lies in shells that aren't named, such as most elements' outer s, or in no orbital, as between the atoms. Most metals' empty p shells aren't projected on, so their neighbours' counts and shares take in part of that weight.", "The d shells of Eu and Yb are wide enough to take in part of the neighbours' states, so their weight in the filled states and at the Fermi level can be too high.", "The remaining notes are on the crystal's structure and ground state.", "r²SCAN puts Eu's filled 4f levels too high, which narrows the gap of a compound of divalent Eu or closes it, and its volume can be 5% too small. r²SCAN binds trivalent Yb too weakly, by about 0.6 eV for each Yb atom beyond its usual error, and divalent YbCl₂ by 0.4, in our tests against measurement. It also puts Yb's filled 4f levels too high, which narrows the gap of a compound of divalent Yb or closes it.", "r²SCAN can choose the wrong magnetic order in a metal."], "caution": "Some of these results are doubtful; see the notes after them.", "values": {"filled_shells": {"Eu 5d": {"electrons_per_atom": 1.5, "centre_eV": -1.99, "lower_mark_eV": -6.1, "upper_mark_eV": -0.4}, "Eu 4f": {"electrons_per_atom": 6.9, "centre_eV": -0.46, "lower_mark_eV": -0.6, "upper_mark_eV": -0.3}, "Yb 5d": {"electrons_per_atom": 1.6, "centre_eV": -2.47, "lower_mark_eV": -7.1, "upper_mark_eV": -0.6}, "Yb 4f": {"electrons_per_atom": 13.8, "centre_eV": -0.28, "lower_mark_eV": -0.4, "upper_mark_eV": -0.1}, "Sn 5s": {"electrons_per_atom": 1.2, "centre_eV": -7.14, "lower_mark_eV": -7.6, "upper_mark_eV": -5.9}, "Sn 5p": {"electrons_per_atom": 3.0, "centre_eV": -1.75, "lower_mark_eV": -3.1, "upper_mark_eV": -0.8}}, "states_at_the_fermi_level_per_eV_per_atom": 0.98, "mean_states_per_eV_per_atom_in_ranges_from_the_fermi_level": {"−1.5 to 0 eV": 5.22, "−0.3 to 0 eV": 8.55, "0 to 0.3 eV": 0.37, "0 to 1.5 eV": 0.7}, "shares_at_the_fermi_level_percent": {"Yb 4f": 84, "Eu 4f": 5, "Eu 5d": 5, "Sn 5p": 3, "Yb 5d": 3, "the rest": 1}, "states_at_the_fermi_level_per_eV_per_atom_of_its_element": {"Eu 5d": 0.13, "Eu 4f": 0.14, "Yb 5d": 0.074, "Yb 4f": 2.47, "Sn 5s": 0.004, "Sn 5p": 0.099}}, "structure": {"cell": {"a": 5.427, "c": 7.092}, "sites": [["Eu", "2a", 0, 0, 0], ["Yb", "2c", "1/3", "2/3", 0.25], ["Sn", "2d", "1/3", "2/3", 0.75]], "relaxed_in": "r²SCAN", "starting_structure": "a calculated one from the Alexandria database"}, "ground_state": {"method": "r²SCAN", "program": "our DFT code", "energy_above_hull_meV_per_atom": 0, "magnetic_order": "ferromagnetic"}, "notes_on_the_results": {"notes": ["Averaged over about 0.1 eV, the curve that gives the ranges' means has 1.905 at its own Fermi level, so the figures at the Fermi level depend much on how the states are smeared and sampled.", "Within 1.5 eV of the Fermi level the density of states, per eV and atom and averaged over about 0.1 eV, is highest (18.25) at −0.35 eV. It stays above half of that from −0.53 to −0.12 eV. Within 1.5 eV of the Fermi level it is lowest (0.33) at +0.20 eV.", "These states are calculated without spin–orbit coupling, which would split Eu 4f, Sn 5p and Yb 4f.", "The remaining notes are on the crystal's structure and ground state.", "Spin–orbit coupling takes the ground state's density of states at the Fermi level from 0.98 to 2.96 per eV per atom. So large a change may come from a sharp peak, and is then unreliable."]}, "run_times": {"this_property": ["Our DFT code, r²SCAN single point with density of states (6 atoms, 320 k-points, 1,960-point k-mesh for the density of states, spin-polarised): 31 s on 16 vCPUs (Intel Xeon)."]}}